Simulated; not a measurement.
{"formula": "AcUN3", "space_group": "Pm-3m", "property": "electric field gradients and quadrupole couplings", "method": {"name": "r²SCAN", "program": "dft", "known_error": "In our tests on 74 crystals, 83 quadrupole couplings of various elements lay typically 10% from the measured ones, and within 25% four times in five, though small ones can be far off."}, "notes": ["The gradients are for atoms at rest. Vzz is the tensor's principal value of largest size. A coupling is the size of eQVzz/h, for the isotope's tabulated quadrupole moment Q (Stone, IAEA, INDC(NDS)-0833, 2021).", "Spin–orbit coupling is left out, which can move the gradients at and beside U. In our tests it moved some heavy elements' by next to nothing, and Bi's in Bi₂Se₃ by over half.", "The remaining notes are on the crystal's structure and ground state.", "In our tests against measurement, r²SCAN bound U₂N₃ too strongly, by 0.12 to 0.15 eV per atom, though it had UN's formation energy right.", "The gap in r²SCAN is typically 20 to 30% too narrow, by our tests.", "With spin–orbit coupling a gap in r²SCAN is usually too narrow, so it needn't be nearer the real one than the gap without."], "caution": "The crystal's structure or ground state is in some doubt; see the notes after the results.", "structure": {"cell": {"a": 4.309}, "sites": [["Ac", "1a", 0, 0, 0], ["U", "1b", 0.5, 0.5, 0.5], ["N", "3c", 0, 0.5, 0.5]], "relaxed_in": "r²SCAN", "starting_structure": "a calculated one from the Open Quantum Materials Database"}, "values": {"sites": {"Ac": {"Vzz_1e21_V_per_m2": 0.0}, "U": {"Vzz_1e21_V_per_m2": 0.0}, "N": {"Vzz_1e21_V_per_m2": -2.13, "asymmetry": 0.0, "Vzz_axis": "along ⟨100⟩ (towards a neighbouring U)", "isotope": "14N", "quadrupole_coupling_size_MHz": 1.05, "highest_NQR_line_MHz": 0.789}}}, "ground_state": {"method": "r²SCAN", "program": "dft", "energy_above_hull_meV_per_atom": 52, "magnetic_order": "none"}, "notes_on_the_results": {"notes": ["Among the atoms of N, Vzz lies along 3 different directions.", "By Löwdin's projections, N's p orbital along the axis of Vzz holds 1.29 electrons, and the two across it 1.33 each on average. These counts move charge from anions to cations, so they compare only between sites with like neighbours, and to about 0.03 electron. In our tests an imbalance of under 0.2 electron followed the gradient poorly.", "The remaining notes are on the crystal's structure and ground state.", "The crystal lies 52 meV per atom above another structure of this formula, one built by analogy with a form of LaUN₃, in space group Pnma."]}, "run_times": {"this_property": ["r²SCAN single point with electric field gradients (5 atoms, 500 k-points): 12 s on 4 vCPUs (Intel Xeon).", "r²SCAN single point (5 atoms, 500 k-points): 13 s on 4 vCPUs (AMD EPYC).", "Together these used 1.7 vCPU-minutes."]}}